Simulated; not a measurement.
{"formula": "BaCaPCl", "space_group": "R3m", "property": "effective masses", "method": {"name": "r²SCAN+rVV10 without spin–orbit coupling or phonons, as the bare bands' conductivity masses, averaged over each edge's carriers at 300 K", "program": "The DFT code and BoltzTraP2 26.3.1", "known_error": "We have no test on bands as narrow as its holes', whose masses depend strongly on the functional, and whose real carriers often hop as small polarons, while in our tests the electrons' masses of 12 semiconductors were 8% off HSE06's."}, "notes": ["A carrier's mass is the harmonic mean over directions.", "The distance to the next band is the least at one k-point, among the states within 0.1 eV of the edge.", "Spin–orbit coupling splits a degenerate valence top, and can make the holes' density-of-states mass lighter.", "Coordinates of k are in the reciprocal axes of the conventional cell.", "The remaining notes are on the crystal's structure and ground state.", "The gap in r²SCAN+rVV10 is typically 20 to 30% too narrow, by our tests."], "values": {"electron_mass_mₑ": 0.5, "electron_masses_by_direction_mₑ": {"in the ab plane": 0.5, "along c": 0.51}, "electron_density_of_states_mass_mₑ": 1.2, "effective_density_of_conduction_states_at_300_K_per_cm3": 3.3e+19, "conduction_bottom_at": "zone-boundary point k = (0, 0.5, 1)", "distance_to_the_next_conduction_band_eV": 2.16, "hole_mass_mₑ": 3.6, "hole_masses_by_direction_mₑ": {"in the ab plane": 3.0, "along c": 5.8}, "hole_density_of_states_mass_mₑ": 6.3, "effective_density_of_valence_states_at_300_K_per_cm3": 3.9e+20, "valence_top_at": "Γ", "distance_to_the_next_valence_band_eV": 0.0}, "structure": {"cell": {"a": 4.395, "c": 21.377}, "sites": [["Ba", "3a", 0, 0, 0], ["Ca", "3a", 0, 0, 0.48], ["P", "3a", 0, 0, 0.7502], ["Cl", "3a", 0, 0, 0.2335]], "relaxed_in": "r²SCAN+rVV10", "starting_structure": "a calculated one from the Alexandria database"}, "ground_state": {"method": "r²SCAN+rVV10", "program": "dft", "energy_above_hull_meV_per_atom": 44, "magnetic_order": "none"}, "notes_on_the_results": {"notes": ["Two bands meet at the valence top, to within 5 meV."]}, "run_times": {"this_property": ["r²SCAN+rVV10 single point with band energies, 6 runs (4 atoms, 108 k-points): from 10 s (bands at 58 k-points) to 16 s (bands at 320 k-points) on 4 vCPUs (Intel Xeon), summing to 80 s.", "BoltzTraP2, band interpolation and Boltzmann transport (4 atoms, 3 bands, 682 irreducible k-points): 50 s on 4 vCPUs (AMD EPYC).", "Together these used 8.7 vCPU-minutes."]}}